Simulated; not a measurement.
{"formula": "Ba2MnHfO6", "space_group": "Fm-3m", "property": "lattice thermal conductivity", "of": {"temperature_K": 600}, "method": {"name": "the phonons' Boltzmann equation with three-phonon, four-phonon and isotope scattering but none by spins, and wave-like tunnelling between branches, on forces from r²SCAN+U", "program": "The DFT code, phono3py 4.13 and FourPhonon 1.3, with our own scripts for the force constants", "known_error": "In our test of r²SCAN near 300 K on 44 crystals that are bonded in three dimensions, it lay typically 13% above single crystals' measured values and 50% above polycrystals', and one in ten was off by a factor of 2. None of those was a metal or a magnet, or held hydrogen."}, "notes": ["The crystal is taken as perfectly ordered, and any mixing of its elements on one kind of site, as in a solid solution, would usually lower the conductivity, and greatly if their masses differ widely.", "The conductivity is a mean over directions, for the perfect lattice as it is at 0 K, whether or not that survives to this temperature.", "The force constants were fitted to the forces in 26 randomly displaced supercells, with Born charges found by perturbation theory with PBEsol+U, on the crystal as relaxed in that, with a U of 3.9 eV on Mn.", "The strongest bonds set the cubic forces' share, which says little of a loosely held atom.", "The carriers' medians are weighted by the heat that each mode carries, and that of the free path needn't be the product of the other two. These medians follow whichever modes still carry the heat, so more scattering can raise them.", "Branches are counted from the lowest at each wavevector.", "The phonons' mesh has 729 wavevectors, and a listed mode's share of the heat is that of all its equivalent wavevectors together. The modes nearest Γ also stand for the longer waves that the mesh misses, so their shares, and those of the lowest frequencies, depend on the mesh.", "Tunnelling between branches is in the conductivity, and is left out of the shares of the heat and of the medians.", "The heat capacity and the diffusivity too are the vibrations' alone.", "Wavevectors q are in the reciprocal axes of the conventional cell.", "The values leave out spin–orbit coupling.", "The remaining notes are on the crystal's structure and ground state.", "In our tests on oxides, the gap in r²SCAN with a U missed measured ones by 0.5 eV on average, and was about as often too wide as too narrow.", "r²SCAN+U can choose the wrong magnetic order, or give one to a crystal that really has none."], "caution": "The crystal's structure or ground state is in some doubt; see the notes after the results.", "values": {"conductivity_W_per_m_K": 5.1, "isotopically_pure_conductivity_W_per_m_K": 5.1, "conductivity_in_100_nm_grains_W_per_m_K": 3.6, "frequency_below_which_heat_is_carried_in_100_nm_grains_cm-1": {"50%": 90, "90%": 329}, "percent_of_heat_by_the_lowest_three_branches_in_100_nm_grains": 61, "lattice_thermal_diffusivity_mm2_per_s": 1.7, "isochoric_heat_capacity_MJ_per_m3_K": 2.99, "heat_carriers": {"median_free_path_nm": 30, "median_speed_km_per_s": 3.1, "median_lifetime_ps": 7.2, "percent_of_heat_capacity_that_carries_half_the_heat": 0.73}, "frequency_below_which_heat_is_carried_cm-1": {"50%": 68, "90%": 279}, "percent_of_heat_by_frequency_cm-1": {"0 to 50": 22, "50 to 100": 48, "100 to 150": 6, "150 to 200": 10, "200 to 250": 3, "250 to 300": 4, "300 to 350": 2, "350 to 400": 2, "over 400": 4}, "percent_of_heat_by_branch": {"1": 21, "2": 22, "3": 29, "4": 1, "5": 1, "6": 2, "7 to 30": 24}, "modes_that_carry_the_most_heat": [{"branch": 3, "at": "q = (1/9, 1/9, 1/9)", "equivalent_wavevectors": 8, "frequency_cm-1": 51, "speed_km_per_s": 6.2, "lifetime_ps": 24, "percent_of_heat": 12.4}, {"branch": 3, "at": "q = (2/9, 0, 0)", "equivalent_wavevectors": 6, "frequency_cm-1": 58, "speed_km_per_s": 6.0, "lifetime_ps": 15, "percent_of_heat": 5.0}, {"branch": 1, "at": "q = (1/9, 1/9, 1/9)", "equivalent_wavevectors": 8, "frequency_cm-1": 30, "speed_km_per_s": 3.6, "lifetime_ps": 26, "percent_of_heat": 4.5}, {"branch": 2, "at": "q = (1/9, 1/9, 1/9)", "equivalent_wavevectors": 8, "frequency_cm-1": 30, "speed_km_per_s": 3.6, "lifetime_ps": 26, "percent_of_heat": 4.5}, {"branch": 3, "at": "q = (1/3, 1/9, 1/9)", "equivalent_wavevectors": 24, "frequency_cm-1": 92, "speed_km_per_s": 5.0, "lifetime_ps": 6.0, "percent_of_heat": 4.3}, {"branch": 2, "at": "q = (2/9, 0, 0)", "equivalent_wavevectors": 6, "frequency_cm-1": 35, "speed_km_per_s": 3.6, "lifetime_ps": 32, "percent_of_heat": 3.9}, {"branch": 1, "at": "q = (2/9, 0, 0)", "equivalent_wavevectors": 6, "frequency_cm-1": 35, "speed_km_per_s": 3.6, "lifetime_ps": 32, "percent_of_heat": 3.9}, {"branch": 3, "at": "q = (2/9, 2/9, 0)", "equivalent_wavevectors": 12, "frequency_cm-1": 80, "speed_km_per_s": 5.5, "lifetime_ps": 8.3, "percent_of_heat": 3.9}], "heat_capacity_weighted_anharmonic_linewidth_percent_of_frequency": 3.1, "cubic_forces_at_classical_thermal_displacements_percent_of_harmonic": 19, "four_phonon_percent_of_heat_carrying_phonons_scattering": 7, "tunnelling_percent_of_conductivity": 7}, "structure": {"cell": {"a": 8.058}, "sites": [["Ba", "8c", 0.25, 0.25, 0.25], ["Mn", "4a", 0, 0, 0], ["Hf", "4b", 0.5, 0.5, 0.5], ["O", "24e", 0.2409, 0, 0]], "relaxed_in": "r²SCAN+U (U = 1.7 eV on Mn)", "starting_structure": "a calculated one from the Alexandria database"}, "ground_state": {"method": "r²SCAN+U", "program": "dft", "energy_above_hull_meV_per_atom": 47, "magnetic_order": "antiferromagnetic"}, "notes_on_the_results": {"notes": ["The forces are those of the antiferromagnetic state that was calculated, at 0 K. Its spins then have less symmetry than the crystal, so the fit averages the force constants over their domains, and misses the harmonic forces by 1.3%. Heat that the spins carry is left out, and so is their scattering of phonons. That scattering would lower the lattice's part, above all where the spins are disordered. In our test at 300 K, MnF₂, MnO and MnTe, and NiO and Fe₂O₃ with a U, came out at 0.7 to 1.4 times their measured conductivities, but Cr₂O₃ at 3.4 times.", "The conductivity would be 8% higher without four-phonon scattering, and unchanged in the relaxation-time approximation.", "Our own correction for the longest sound waves, which phono3py's mesh samples poorly, gives 15% of the conductivity.", "The grains' walls are taken to scatter every phonon. The conductivity in grains includes 0.38 W/(m K) of tunnelling, which was calculated again with the walls' scattering added to the modes' widths.", "Tunnelling isn't calculated again for the mean values without four-phonon scattering and with one isotope of each element, but is held at 0.38 W/(m K).", "By the fitted force constants, the lowest optical mode at Γ is 133 cm⁻¹, with 100% of its kinetic energy on Ba; and the lowest mode of the waves that double the cell, at L, is 92 cm⁻¹, moving the atoms mostly across the wavevector, with 65% of its kinetic energy on Ba and 31% on Hf. A mode can be low because its atoms are heavy, so these shares needn't show which atom is held most loosely.", "A separate calculation of its harmonic spectrum, by frozen waves, found no imaginary mode at its own wavevectors.", "The remaining notes are on the crystal's structure and ground state.", "In rougher runs, whose k-points may differ, another magnetic order lies only 1.9 meV per Mn above the one that is given, and has a gap in r²SCAN+U that is about 0.4 eV narrower."]}, "run_times": {"this_property": ["Drawing of randomly displaced supercells: 1 s on 4 vCPUs (AMD EPYC).", "r²SCAN+U single point, 30 runs (spin-polarised): from 17 s (60 atoms, 6 k-points) to 85 s (100 atoms, 6 k-points) on 16 vCPUs (Intel Xeon), summing to 24 min.", "PBEsol+U single point, 2 runs (20 atoms, spin-polarised): 15 s (32 k-points) and 34 s (196 k-points) on 4 vCPUs (Intel Xeon).", "PBEsol+U relaxation (20 atoms, 32 k-points, spin-polarised, 5 steps): 20 s on 4 vCPUs (Intel Xeon).", "PBEsol+U single point with band energies, 2 runs (20 atoms, 196 k-points, spin-polarised): 23 s (bands at 46 k-points) and 25 s (bands at 21 k-points) on 16 vCPUs (Intel Xeon).", "PBEsol+U DFPT permittivity and Born charges with their ground state (20 atoms, 64 k-points, further k-points of its own for the field's response, spin-polarised): 94 s on 16 vCPUs (Intel Xeon).", "phono3py and FourPhonon, phonon Boltzmann transport with three-phonon scattering and randomly sampled four-phonon processes, after a fit of force constants to given forces (10 atoms, 729 three-phonon q-points): 38 s on 16 vCPUs (Intel Xeon).", "Together these used 7.3 vCPU-hours."]}}